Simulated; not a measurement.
{"material": "Two layers of PtS₂, antiparallel", "series": ["Two layers of PtS₂, antiparallel: the biaxial strain changes", "Two layers of PtS₂, antiparallel: the vertical pressure changes", "One layer on PtS₂, antiparallel, on a common lattice: the upper layer changes", "PtS₂ on one layer, antiparallel, on a common lattice: the lower layer changes", "Bilayers of one compound, octahedral (T), in which one layer is the mirror image of the other: the compound changes"], "method": "Plane-wave PAW DFT in VASP, with static nuclei and a dipole correction, for a free-standing stack. It's relaxed in r²SCAN+rVV10 at 400 eV and 12×12 k-points, and again in each of rev-vdW-DF2, optB86b-vdW and LDA, on that method's own lattice. The lattice is the lone layer's. HSE06-D3(BJ) gives single points on the r²SCAN+rVV10 structures, at 350 eV and 9×9 k-points. Levels are generalised Kohn–Sham ones, on the mesh and the lines of symmetry, or for HSE06 on its mesh and at the main method's edges and valleys. Spin–orbit coupling is left out unless it's named, and starts with spin were tried in r²SCAN+rVV10. Each layer's type of structure is assumed, and it may never have been made in that form. The whole upper layer is shifted along the cell's long diagonal, and at each shift only its mean place in the plane is held. Each stacking keeps its symmetry, which in the hollows is threefold. Barriers and stresses are read from a Fourier series through those energies and slopes. Real bilayers switch by moving their walls, so the barrier gives no coercive field. The FFT grids are set by hand, so that compared runs share them, and VASP warns wherever one is under its accurate size.", "definitions": "In the eclipsed stacking the facing anions lie over each other, and the hollow ones are a third and two thirds of the cell's long diagonal from it. A stacking's letters are its planes' sites from the bottom, with capitals for the anions and a space between layers. Two layers are parallel if the sites run the same way from the first plane of each to its second. The binding energy is against the layers alone on the same lattice, per area of one interface, and a spacing is between the facing planes of atoms. The potential's step is the electrostatic potential in the vacuum above less that below, and so is positive where the dipole points up. An electron's vacuum level is that much higher below than above. The polarisation is the dipole per area, which is ε₀ times the step. The moved electrons are those that cross the middle of a gap as the layers are put together.", "known_errors": ["Against measurements, r²SCAN+rVV10's mean absolute error, as a share of their mean, is 16% for the steps of BN's and four dichalcogenides' parallel stacks of 2 to 6 layers (chiefly Wang et al., arXiv:2108.07659, and Cao et al., arXiv:2407.20303; 14 values, mostly too low; 18% in changes between like cases, with 13 of 16 the right way; mark met); 2.8% for a BN bilayer's steps up to 1.7 GPa (arXiv:2609.30491; 5 values, mostly too high; 13% in changes between like cases, with 10 of 10 the right way; mark met); 6% for the splittings at K between the layers of WSe₂ (2 values; 36% in changes between like cases, with 1 of 1 the right way; mark met); 7% for bilayers' shear modes (10 values, mostly too low; 29% in changes between like cases, with 4 of 4 the right way; mark met); 6% for their breathing modes (7 values, mostly too low; 48% in changes between like cases, with 5 of 5 the right way; mark met); 51% for a shear wall's width in WS₂ (Weston et al., arXiv:1911.12664, who don't define it; 1 value, too high; mark missed); 0.3% for hexagonal layers' lattice constants, against their bulk crystals' (11 values, mostly too high; 2.2% in changes between like cases, with 53 of 53 the right way; mark met); 1.6% for the distances between layers' middles, against their bulk crystals' (13 values, mostly too high; 3.4% in changes between like cases, with 67 of 67 the right way; mark met). The marks are our own, and were set beforehand.", "Barriers and binding energies weren't checked against measurements. In an early sample of these bilayers, the bridge's energy differs from the RPA's by 6% (40 cases, and 30% at worst) in r²SCAN+rVV10, and by 77% (40 cases, mostly above, and 124% at worst) in HSE06-D3(BJ). Neither the RPA nor HSE06-D3(BJ) has its own spacings, on which that energy depends steeply.", "The LDA has no long-range dispersion. Its binding energies in an early sample of bilayers differ from r²SCAN+rVV10's by 34% (144 cases, mostly below, and 50% at worst).", "In an early sample, Quantum ESPRESSO differs from VASP by 7% (47 cases, mostly below, and at worst −9.9 against +1.9 mV) in the step, and 11% (56 cases, mostly below, and 18% at worst) in the bridge's energy. Each such percentage is the sum of the differences' sizes over the sum of the values'. A later case can differ by more than the sample's worst.", "A Janus layer's own step differs between the codes through Quantum ESPRESSO's potentials, which were made for PBE. In one MoSSe layer its step is 11% under VASP's with PseudoDojo's and 5% over with SG15's, while harder potentials move VASP's by under 2%.", "Band edges and gaps weren't checked against measurements. These methods' gaps, HSE06's included, are usually under a free layer's quasiparticle gap."], "layers_from_the_bottom": [{"layer": "PtS₂", "structure": "octahedral (T)", "r²SCAN+rVV10": {"own_lattice_constant_A": 3.527, "strain_percent": 0.0, "size_of_its_own_step_V": 0.0}}], "symmetry": "The two hollow stackings are each other's mirror images, with the same energy and opposite dipoles. So only the first is listed, and the bridge and the eclipsed stacking have no vertical dipole.", "lattice_constant_A": {"r²SCAN+rVV10": 3.527, "rev-vdW-DF2": 3.547, "optB86b-vdW": 3.544, "LDA": 3.519}, "binding_energy_in_the_lower_hollow_meV_per_A2": {"r²SCAN+rVV10": 19.62, "LDA": 14.61}, "stackings": {"first hollow": {"sites": "AbC AcB", "spacing_A": {"r²SCAN+rVV10": 2.922, "rev-vdW-DF2": 2.795, "optB86b-vdW": 2.807, "LDA": 2.634}, "potential's_step_mV": {"r²SCAN+rVV10": 95.7, "rev-vdW-DF2": 105.3, "optB86b-vdW": 102.6, "LDA": 140.1, "HSE06-D3(BJ)": 91.8}, "upward_force_left_on_the_upper_layer_eV_per_A_per_cell": {"HSE06-D3(BJ)": -0.122}, "electrons_moved_up_1e12_per_cm2": {"r²SCAN+rVV10": [-3.26]}, "rise_of_the_mean_potential_at_the_atoms_between_the_layers_mV": {"r²SCAN+rVV10": 89.7, "rev-vdW-DF2": 97.5, "rev-vdW-DF2 with spin–orbit coupling": 100.4, "optB86b-vdW": 95.2, "LDA": 130.6, "HSE06": 86.8}, "shear_mode_of_rigid_layers_per_cm": {"r²SCAN+rVV10": 19.0, "rev-vdW-DF2": 20.3, "optB86b-vdW": 20.1, "LDA": 22.7}, "breathing_mode_of_rigid_layers_per_cm": {"r²SCAN+rVV10": 29.0, "rev-vdW-DF2": 30.5, "optB86b-vdW": 30.1, "LDA": 33.7}, "gap_eV": {"r²SCAN+rVV10": 1.356, "rev-vdW-DF2": 1.034, "rev-vdW-DF2 with spin–orbit coupling": 1.032, "optB86b-vdW": 1.064, "LDA": 0.916, "HSE06": 1.944}, "valence_and_conduction_edges_against_the_vacuum_above_eV": {"r²SCAN+rVV10": [-6.111, -4.756], "rev-vdW-DF2": [-5.966, -4.931], "rev-vdW-DF2 with spin–orbit coupling": [-5.939, -4.907], "optB86b-vdW": [-5.934, -4.87], "LDA": [-5.796, -4.88], "HSE06": [-6.433, -4.488]}, "their_places": {"r²SCAN+rVV10": ["0.25 of the way from Γ to K, with 54% and 46% on the layers from the bottom", "0.50 of the way from Γ to M, with 42% and 58% on the layers from the bottom"], "rev-vdW-DF2 with spin–orbit coupling": ["0.27 of the way from Γ to K, with 56% and 44% on the layers from the bottom", "0.50 of the way from Γ to M, with 37% and 63% on the layers from the bottom"], "HSE06": ["0.25 of the way from Γ to K, with 53% and 47% on the layers from the bottom", "0.50 of the way from Γ to M, with 42% and 58% on the layers from the bottom"]}}, "bridge": {"sites": "midway between the hollows", "energy_over_the_first_hollow_meV_per_cell": {"r²SCAN+rVV10": 22.38, "LDA": 30.05, "HSE06-D3(BJ)": 36.15}, "spacing_A": {"r²SCAN+rVV10": 3.061, "LDA": 2.788}, "upward_force_left_on_the_upper_layer_eV_per_A_per_cell": {"HSE06-D3(BJ)": -0.114}}, "eclipsed": {"sites": "AbC CbA", "energy_over_the_first_hollow_meV_per_cell": {"r²SCAN+rVV10": 97.46, "optB86b-vdW": 107.31, "LDA": 112.66, "HSE06-D3(BJ)": 168.92}, "spacing_A": {"r²SCAN+rVV10": 3.748, "rev-vdW-DF2": 3.66, "optB86b-vdW": 3.656, "LDA": 3.643}, "upward_force_left_on_the_upper_layer_eV_per_A_per_cell": {"HSE06-D3(BJ)": -0.09}}}, "sliding_between_the_hollows": {"change_in_the_step_from_the_first_to_the_second_mV": {"r²SCAN+rVV10": -191.3, "rev-vdW-DF2": -210.6, "optB86b-vdW": -205.2, "LDA": -280.2, "HSE06-D3(BJ)": -183.7}, "half_the_change_in_polarisation_pC_per_m": {"r²SCAN+rVV10": 0.847, "rev-vdW-DF2": 0.933, "optB86b-vdW": 0.908, "LDA": 1.241, "HSE06-D3(BJ)": 0.813}, "methods_agree_on_that_change's_sign": "yes", "barrier_from_the_lower_hollow_meV_per_cell": {"r²SCAN+rVV10": 22.38, "LDA": 30.05}, "barrier_from_the_lower_hollow_meV_per_A2": {"r²SCAN+rVV10": 2.078, "LDA": 2.803}, "largest_shear_stress_out_of_the_lower_hollow_MPa": {"r²SCAN+rVV10": 518.0, "optB86b-vdW": 565.0, "LDA": 708.0}}, "lone_wall_between_opposite_domains": {"model": "These are worked out from each method's sliding curve and the layer's stiffness, by the continuum Frenkel–Kontorova model of two flat sheets that share the strain, and not from a cell with a wall in it. A shear wall runs along the slip, and a tensile one across it. The width is the slip over its steepest gradient.", "layer's_C11_and_C12_N_per_m": {"r²SCAN+rVV10": [96.4, 26.7], "rev-vdW-DF2": [86.3, 23.8], "optB86b-vdW": [86.7, 24.2], "LDA": [89.9, 24.9]}, "shear_wall's_energy_eV_per_nm": {"r²SCAN+rVV10": 0.917, "rev-vdW-DF2": 0.923, "optB86b-vdW": 0.914, "LDA": 1.027}, "shear_wall's_width_nm": {"r²SCAN+rVV10": 3.29, "rev-vdW-DF2": 2.97, "optB86b-vdW": 3.0, "LDA": 2.73}, "tensile_wall's_energy_eV_per_nm": {"r²SCAN+rVV10": 1.525, "rev-vdW-DF2": 1.534, "optB86b-vdW": 1.522, "LDA": 1.709}, "tensile_wall's_width_nm": {"r²SCAN+rVV10": 5.48, "rev-vdW-DF2": 4.94, "optB86b-vdW": 5.0, "LDA": 4.54}}, "r²SCAN+rVV10_along_the_long_diagonal": {"shift_from_the_eclipsed_stacking_A": [0.0, 1.018, 2.036, 2.546, 3.055], "energy_meV_per_cell": [97.46, 65.92, 0.0, 12.91, 22.38], "spacing_A": [3.748, 3.419, 2.922, 2.997, 3.061], "potential's_step_mV": [0.0, 13.6, 95.7, 61.6, 0.0]}, "r²SCAN+rVV10_structure_in_the_first_hollow": {"cell_A": [[3.0547, -1.7636, 0.0], [3.0547, 1.7636, 0.0], [0.0, 0.0, 23.0]], "fractional_positions": {"S": "0.0000 0.0000 0.3281; 0.6667 0.6667 0.4364; 0.0000 0.0000 0.5635; 0.3333 0.3333 0.6720", "Pt": "0.3333 0.3333 0.3824; 0.6667 0.6667 0.6176"}}, "run_times": ["r²SCAN+rVV10 relaxation in VASP, 7 runs (3 to 6 atoms): 50 to 285 s each on 8 vCPUs (AMD EPYC, Intel Xeon).", "r²SCAN+rVV10 relaxation in VASP, 4 runs (6 atoms): 210 to 518 s each on 16 vCPUs (AMD EPYC, Intel Xeon).", "r²SCAN+rVV10 single point and bands in VASP (6 atoms): 364 s on 16 vCPUs (AMD EPYC).", "r²SCAN+rVV10 single points in VASP (6 atoms): 494 s on 8 vCPUs (Intel Xeon).", "rev-vdW-DF2 relaxation in VASP, 9 runs (3 to 6 atoms): 31 to 358 s each on 8 vCPUs (AMD EPYC, Intel Xeon).", "rev-vdW-DF2 single point and bands in VASP (6 atoms): 280 s on 8 vCPUs (AMD EPYC).", "rev-vdW-DF2 single point and bands with spin–orbit coupling in VASP (6 atoms): 265 s on 16 vCPUs (AMD EPYC).", "rev-vdW-DF2 single points in VASP (6 atoms): 241 s on 8 vCPUs (AMD EPYC).", "optB86b-vdW relaxation in VASP, 9 runs (3 to 6 atoms): 22 to 394 s each on 8 vCPUs (AMD EPYC, Intel Xeon).", "optB86b-vdW single point and bands in VASP (6 atoms): 82 s on 8 vCPUs (AMD EPYC).", "optB86b-vdW single points in VASP (6 atoms): 278 s on 8 vCPUs (AMD EPYC).", "LDA relaxation in VASP, 9 runs (3 to 6 atoms): 10 to 266 s each on 8 vCPUs (AMD EPYC, Intel Xeon).", "LDA single point and bands in VASP (6 atoms): 370 s on 8 vCPUs (AMD EPYC).", "LDA single points in VASP (6 atoms): 197 s on 8 vCPUs (AMD EPYC).", "HSE06-D3(BJ) single point in VASP, 3 runs (6 atoms): 442 to 1,026 s each on 32 vCPUs (AMD EPYC).", "r²SCAN+rVV10 single points with spin in VASP (6 atoms): 482 s on 8 vCPUs (AMD EPYC).", "r²SCAN+rVV10 single points of the layers, together and alone, in VASP (6 atoms): 185 s on 8 vCPUs (AMD EPYC)."]}